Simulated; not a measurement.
{"formula": "Y2Sc2C2N", "space_group": "C2/m", "property": "electric field gradients and quadrupole couplings", "method": {"name": "r²SCAN", "program": "dft", "known_error": "In our tests on 74 crystals, none a known magnet or with a U, 83 quadrupole couplings lay typically 10% from the measured ones, but small ones can be far off, and in four salts with nearly degenerate d orbitals Fe's Mössbauer splittings were mostly 1.6 to 3 times too large."}, "notes": ["The gradients are for atoms at rest. Vzz is the tensor's principal value of largest size. A coupling is the size of eQVzz/h, for the isotope's tabulated quadrupole moment Q (Stone, IAEA, INDC(NDS)-0833, 2021).", "The gradients are those of the magnetic state, whose order, uneven filling of the orbitals or slight distortion can give a site a gradient or an asymmetry that the structure's symmetry forbids. Where it makes a site's atoms differ, the largest is given. An NQR line leaves out the hyperfine field of that order, which would split it.", "The remaining notes are on the crystal's structure and ground state.", "r²SCAN can give a metal moments that are too large, or that the real one lacks, and can choose the wrong order."], "caution": "Some of these results are doubtful; see the notes after them.", "structure": {"cell": {"a": 12.072, "b": 3.545, "c": 5.793, "beta": 111.81}, "sites": [["Y", "4i", 0.3757, 0, 0.7038], ["Sc", "4i", 0.1423, 0, 0.8468], ["C", "4i", 0.2744, 0, 0.2534], ["N", "2a", 0, 0, 0]], "relaxed_in": "r²SCAN", "starting_structure": "a calculated one from the Alexandria database"}, "values": {"sites": {"Y": {"Vzz_1e21_V_per_m2": 8.37, "asymmetry": 0.91}, "Sc": {"Vzz_1e21_V_per_m2": -3.41, "asymmetry": 0.93, "Vzz_axis": "towards a neighbouring N", "isotope": "45Sc", "quadrupole_coupling_size_MHz": 18.2, "highest_NQR_line_MHz": 3.53}, "C": {"Vzz_1e21_V_per_m2": 1.36, "asymmetry": 0.13}, "N": {"Vzz_1e21_V_per_m2": -2.22, "asymmetry": 0.21, "isotope": "14N", "quadrupole_coupling_size_MHz": 1.1, "highest_NQR_line_MHz": 0.881}}}, "ground_state": {"method": "r²SCAN", "program": "dft", "energy_above_hull_meV_per_atom": 95, "magnetic_order": "ferromagnetic", "kind_of_order_is_decided_in_this_method": false}, "notes_on_the_results": {"notes": ["At Y, C and N, a coarser mesh of k-points may change the gradient by up to a quarter, or by 0.04 × 10²¹ V/m² where it is small.", "Where the asymmetry is near 1, Vzz's sign and axis say little.", "The remaining notes are on the crystal's structure and ground state.", "The magnetic order is undecided, since a rougher run with opposed spins, which are slight within the atomic spheres, ended near or below parallel spins and wasn't followed up."]}, "run_times": {"this_property": ["r²SCAN single point with electric field gradients, 2 runs (7 atoms, spin-polarised): 54 s (1,728 k-points) and 1.8 min (3,888 k-points) on 16 vCPUs (Intel Xeon)."]}}